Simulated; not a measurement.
{"series": "Scattering at the faces of NiAl (CsCl type), with about 8 C atoms on each nm², laid at random and annealed", "what_changes": "the face", "about": "These values are gathered from the members' own records, and the series may have further members that aren't given here. A pair of members is compared in the methods that have both. The methods disagree on it if two put it in opposite orders, each by more than any stated margin, and it's otherwise too close to tell if one is within that margin. Signs are counted likewise. A percentage is null where the mean size is within the margin. Agreement between methods doesn't show that they're right.", "quantities": [{"quantity": "drift_lost", "methods_and_checks": ["Plane-wave PAW DFT in the DFT code gave the probabilities with which the face reflects each Bloch state at the Fermi level of a half-infinite crystal into each other one. Boltzmann's equation then gave what that costs a current along the face, with the crystal's own band velocities and one mean free path for all states. Nothing is fitted. Structures were relaxed in r²SCAN (with rVV10 under a sheet), in cells about 1 nm wide, but for steps and ordered layers. A learned potential first relaxed any defects and roughness, and annealed or melted any cover that was laid at random, which may have ordered. All methods share those structures. Faces and their endings were chosen by their geometry, and not by their energies. drift_lost is 0 for a face that keeps every electron's velocity along it, and 1 for a diffuse one, and it passes 1 where electrons are turned back. One minus it is the specularity that gives a thick film the same resistivity under Fuchs' boundary condition on this crystal's own Fermi surface. That isn't the one that the free-electron formula would fit, nor the share that keeps its wavevector. The added resistivity times the thickness is for one such face on a film that is much thicker than the mean free path, and doesn't depend on that path. Both are means over the current's directions in the face, unless one is named. A point defect's cross-section is the rise in drift_lost over the flat bare face's, times the area for each defect. The atoms are frozen. Left out are roughness on scales beyond the cell, any conduction by surface states or by a covering layer itself, collisions while an electron lingers at the face, and a thin film's own quantised bands. This method missed its lab check. The main method differed from 14 measured rises in resistivity of thin single-crystal films, of 6 elemental metals, by a factor of 1.8 on average (all too low), with a guessed roughness or cover and the other face diffuse. In the one magnet it was over fourfold too low. It differed from 12 measured effects of covering or roughening a face by a factor of 2.0 on average, and on differences between one metal's covers did hardly better than predicting none. Nearly all of those measurements are from one laboratory. No compound has a firm check. Earlier calculations of scattering at faces missed too. For adsorbates in eight small cells, a cutoff of 570 eV, a thicker slab and a denser self-consistent mesh each moved drift_lost by at most 1.5%, four times the summed k-points by at most 3% (but one bare face's by 7%), and a deeper and finer relaxation by at most 6%. Cells 1.5 times as wide moved it by at most 3% for four rough faces and by +13% for an oxidised one, and raised four lone adsorbates' cross-sections by 0 to 23%. A smearing of 0.2 eV can itself change a face's reflections. Quantum wave packets, in tight-binding models fitted to DFT, were run on wide unrelaxed films 4 to 10 nm thick, with a lifetime of 15 fs. Their rise over the bulk's resistivity was the following multiple of this model's for the same finite film: 1.07 to 1.4 for rough Cu(111) and Cu(100), 1.4 to 1.6 for rough Rh(111), 1.6 to 2.4 for rough Mo(100), 0.8 to 0.9 for flat Cu(111), 1.2 to 1.3 for flat Rh(111), and 1.6 to 1.9 for flat Mo(100). On flat Cu(100) they gave a rise of 2 to 4%, where this model gives under 0.5%."], "members": [{"member": "NiAl(100), ending in Al", "r²SCAN": 0.844, "PBEsol": 0.829, "LAK": 0.844}, {"member": "NiAl(110)", "r²SCAN": 1.065, "PBEsol": 1.06, "LAK": 1.054}], "agreement": {"margin": 0.02, "all methods": {"on_each_member's_sign": {"agree": 2, "disagree": 0}, "on_each_pair's_order": {"agree": 1, "disagree": 0}}, "PBEsol against r²SCAN": {"on_each_member's_sign": {"agree": 2, "disagree": 0}, "on_each_pair's_order": {"agree": 1, "disagree": 0}, "mean_difference": -0.01, "mean_absolute_difference_as_percent_of_the_mean_size": 1.0, "mean_absolute_difference_in_changes_between_members_as_percent_of_their_mean_size": 4.5}, "LAK against r²SCAN": {"on_each_member's_sign": {"agree": 2, "disagree": 0}, "on_each_pair's_order": {"agree": 1, "disagree": 0}, "mean_difference": -0.0055, "mean_absolute_difference_as_percent_of_the_mean_size": 0.6, "mean_absolute_difference_in_changes_between_members_as_percent_of_their_mean_size": 5.0}}}, {"quantity": "one face's added resistivity times the film's thickness, in µΩ cm nm", "methods_and_checks": ["Plane-wave PAW DFT in the DFT code gave the probabilities with which the face reflects each Bloch state at the Fermi level of a half-infinite crystal into each other one. Boltzmann's equation then gave what that costs a current along the face, with the crystal's own band velocities and one mean free path for all states. Nothing is fitted. Structures were relaxed in r²SCAN (with rVV10 under a sheet), in cells about 1 nm wide, but for steps and ordered layers. A learned potential first relaxed any defects and roughness, and annealed or melted any cover that was laid at random, which may have ordered. All methods share those structures. Faces and their endings were chosen by their geometry, and not by their energies. drift_lost is 0 for a face that keeps every electron's velocity along it, and 1 for a diffuse one, and it passes 1 where electrons are turned back. One minus it is the specularity that gives a thick film the same resistivity under Fuchs' boundary condition on this crystal's own Fermi surface. That isn't the one that the free-electron formula would fit, nor the share that keeps its wavevector. The added resistivity times the thickness is for one such face on a film that is much thicker than the mean free path, and doesn't depend on that path. Both are means over the current's directions in the face, unless one is named. A point defect's cross-section is the rise in drift_lost over the flat bare face's, times the area for each defect. The atoms are frozen. Left out are roughness on scales beyond the cell, any conduction by surface states or by a covering layer itself, collisions while an electron lingers at the face, and a thin film's own quantised bands. This method missed its lab check. The main method differed from 14 measured rises in resistivity of thin single-crystal films, of 6 elemental metals, by a factor of 1.8 on average (all too low), with a guessed roughness or cover and the other face diffuse. In the one magnet it was over fourfold too low. It differed from 12 measured effects of covering or roughening a face by a factor of 2.0 on average, and on differences between one metal's covers did hardly better than predicting none. Nearly all of those measurements are from one laboratory. No compound has a firm check. Earlier calculations of scattering at faces missed too. For adsorbates in eight small cells, a cutoff of 570 eV, a thicker slab and a denser self-consistent mesh each moved drift_lost by at most 1.5%, four times the summed k-points by at most 3% (but one bare face's by 7%), and a deeper and finer relaxation by at most 6%. Cells 1.5 times as wide moved it by at most 3% for four rough faces and by +13% for an oxidised one, and raised four lone adsorbates' cross-sections by 0 to 23%. A smearing of 0.2 eV can itself change a face's reflections. Quantum wave packets, in tight-binding models fitted to DFT, were run on wide unrelaxed films 4 to 10 nm thick, with a lifetime of 15 fs. Their rise over the bulk's resistivity was the following multiple of this model's for the same finite film: 1.07 to 1.4 for rough Cu(111) and Cu(100), 1.4 to 1.6 for rough Rh(111), 1.6 to 2.4 for rough Mo(100), 0.8 to 0.9 for flat Cu(111), 1.2 to 1.3 for flat Rh(111), and 1.6 to 1.9 for flat Mo(100). On flat Cu(100) they gave a rise of 2 to 4%, where this model gives under 0.5%."], "members": [{"member": "NiAl(100), ending in Al", "r²SCAN": 9.6, "PBEsol": 9.5, "LAK": 9.52}, {"member": "NiAl(110)", "r²SCAN": 14.75, "PBEsol": 14.59, "LAK": 14.67}], "agreement": {"margin": 0.3, "all methods": {"on_each_member's_sign": {"agree": 2, "disagree": 0}, "on_each_pair's_order": {"agree": 1, "disagree": 0}}, "PBEsol against r²SCAN": {"on_each_member's_sign": {"agree": 2, "disagree": 0}, "on_each_pair's_order": {"agree": 1, "disagree": 0}, "mean_difference": -0.13, "mean_absolute_difference_as_percent_of_the_mean_size": 1.1, "mean_absolute_difference_in_changes_between_members_as_percent_of_their_mean_size": 1.2}, "LAK against r²SCAN": {"on_each_member's_sign": {"agree": 2, "disagree": 0}, "on_each_pair's_order": {"agree": 1, "disagree": 0}, "mean_difference": -0.08, "mean_absolute_difference_as_percent_of_the_mean_size": 0.7, "mean_absolute_difference_in_changes_between_members_as_percent_of_their_mean_size": 0.0}}}]}